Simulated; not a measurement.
{"formula": "PdSnTe", "space_group": "Pbca", "property": "Mössbauer parameters", "of": {"nucleus": "119Sn"}, "method": {"name": "r²SCAN", "program": "dft", "known_error": "In our tests its isomer shifts missed 27 measured ones by 0.12 mm/s on average, and its splittings were typically a quarter off, and too large for tin(II)."}, "notes": ["The parameters are for atoms at rest. Velocities are for the γ ray of 23.87 keV. The splitting has the sign of eQVzz, for the excited level's tabulated quadrupole moment Q of −132 mb (Stone, IAEA, INDC(NDS)-0833, 2021).", "The isomer shift is against CaSnO₃ or SnO₂, from the density at the nucleus by a straight line that is fitted to the measured shifts of 27 sites. How well it ranks similar crystals hasn't been tested.", "Spin–orbit coupling is left out, which can move the gradients at and beside Sn and Te. In our tests it moved some heavy elements' by next to nothing, and Bi's in Bi₂Se₃ by over half.", "Where the asymmetry is near 1, the signs and Vzz's axis say little."], "values": {"sites": {"Sn": {"isomer_shift_mm_per_s": 2.24, "quadrupole_splitting_mm_per_s": 1.27, "Vzz_1e21_V_per_m2": 13.3, "asymmetry": 0.99}}}, "structure": {"cell": {"a": 6.615, "b": 6.662, "c": 13.059}, "sites": [["Pd", "8c", 0.0041, 0.179, 0.1272], ["Sn", "8c", 0.1403, 0.6796, 0.564], ["Te", "8c", 0.1261, 0.0558, 0.3225]], "relaxed_in": "r²SCAN", "starting_structure": "a calculated one from the Alexandria database"}, "ground_state": {"method": "r²SCAN", "program": "dft", "energy_above_hull_meV_per_atom": 0, "magnetic_order": "none"}, "notes_on_the_results": {"notes": ["At Sn the asymmetry is so near 1 that the quadrupole splitting and Vzz have no sign.", "By Löwdin's projections, Sn's valence shell holds 1.55 s and 2.37 p electrons, of which the p orbital along the axis of Vzz holds 0.68 electrons, and the two across it 0.84 each on average. These counts move charge from anions to cations, so they compare only between sites with like neighbours, and to about 0.03 electron. In our tests an imbalance of under 0.2 electron followed the gradient poorly. In a few test crystals an s electron was worth about +3.6 mm/s of shift, and a p electron −0.4.", "The remaining notes are on the crystal's structure and ground state.", "An estimate puts this formula's other structure higher. It rests on a stored DFT result in the DFT code's r²SCAN+rVV10, shifted by a fit to the scale of the DFT code's r²SCAN. Only the shift depends on a structure that a learned potential relaxed."]}, "run_times": {"this_property": ["r²SCAN single point with electric field gradients, 2 runs (24 atoms): 31 s (180 k-points) and 51 s (392 k-points) on 16 vCPUs (Intel Xeon).", "r²SCAN single point (24 atoms, 180 k-points): 73 s on 16 vCPUs (Intel Xeon).", "Together these used 41 vCPU-minutes."]}}